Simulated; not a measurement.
{"formula": "Rb3Na2US6", "space_group": "C2/m", "property": "magnetic ground state among collinear orders", "method": {"name": "r²SCAN+rVV10", "program": "dft", "known_error": "On compounds of Ce, Yb and the actinides in our tests, it told rightly whether a magnet has a net moment or is an antiferromagnet in 29 of 41, and gave moments to 30 of 43 that have no magnetic order. Its competing phases and elements may have used any of our builds. Put on one zero, their energies agreed within 0.13 meV per atom in nine of ten, but about one magnetic run in fifty ended in another state."}, "notes": ["The moments are spins alone, and a site's is that within a sphere whose radius is about 0.4 of its atom's shortest bond.", "A label such as S1 counts that element's sites, in the structure's order.", "The values with spin–orbit coupling rest on a further run, with no atom moved and the spins started along c. All the others leave it out.", "r²SCAN+rVV10 can give a metal moments that are too large, or that the real one lacks, and can choose the wrong order."], "caution": "Some of these results are doubtful; see the notes after them.", "structure": {"cell": {"a": 7.162, "b": 12.369, "c": 7.803, "beta": 107.19}, "sites": [["Rb", "2a", 0, 0, 0], ["Rb", "4g", 0, 0.3188, 0], ["Na", "4h", 0, 0.1652, 0.5], ["U", "2d", 0, 0.5, 0.5], ["S", "4i", 0.276, 0, 0.7025], ["S", "8j", 0.2128, 0.352, 0.6921]], "relaxed_in": "r²SCAN+rVV10", "starting_structure": "a calculated one from the Alexandria database"}, "values": {"magnetic_order": "ferromagnetic", "kind_of_order_is_decided_in_this_method": true, "net_moment_μB_per_formula_unit": 1.0, "magnetisation_T": 0.035, "site_moments_μB": {"U": -0.18, "S1": 0.15, "S2": 0.14}, "spin_polarisation_at_fermi_level_percent": -99, "whole_band_gap_of_the_insulating_spin_eV": 1.49, "with_spin_orbit": {"sizes_of_spin_moments_μB": {"U": 0.16, "S": 0.14}, "net_spin_moment_μB_per_formula_unit": 1.0}, "without_it_on_the_same_k_points": {"sizes_of_spin_moments_μB": {"U": 0.18, "S": 0.15}, "net_spin_moment_μB_per_formula_unit": 1.0}, "list_of_orders": [{"order": "parallel spins", "energy_meV_per_magnetic_atom": 0}, {"order": "spins opposed in half of the U–U pairs at 7.15 Å, none at 7.16 Å and none at 7.80 Å", "energy_meV_per_magnetic_atom": 6.3}, {"order": "spins opposed in none of the U–U pairs at 7.15 Å, none at 7.16 Å and all at 7.80 Å", "energy_meV_per_magnetic_atom": 11.5}, {"order": "spins opposed in all of the U–U pairs at 7.15 Å, none at 7.16 Å and none at 7.80 Å", "energy_meV_per_magnetic_atom": 15.4}]}, "ground_state": {"method": "r²SCAN+rVV10", "program": "dft", "energy_above_hull_meV_per_atom": 88}, "notes_on_the_results": {"notes": ["By their coarse meshes of k-points, the list's energies can be several meV off.", "The polarisation is averaged over about 0.1 eV, and is negative since it favours the minority spin.", "This is the lowest state found from eight collinear starts. The list's distances and energies, per U, are from rougher runs with fewer k-points, on the structure relaxed from parallel spins. With the full k-points, and relaxed only where that promised a gain, the best other state of short period (spins opposed in none of the pairs at 7.15 Å, none at 7.16 Å and all at 7.80 Å) lies 11.0 meV per U higher. An order that turns over less often, as with two layers up and two down, or unevenly, as with one spin in four, lies closer to parallel spins, at +7.9 meV per U with the full k-points, but isn't counted as the best other state. The list leaves out further states, from +19.4 up.", "The ground state's Fermi level lies about 0.2 eV below a gap of about 1.1 eV, with 1 hole between them for every 12 atoms. It is a half-metal, with its gap in the majority spin."]}}